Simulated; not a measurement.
{"formula": "GaCr2V2S8", "space_group": "Imm2", "property": "electric field gradients and quadrupole couplings", "method": {"name": "r²SCAN", "program": "dft", "known_error": "In our tests on 74 crystals, none a known magnet or with a U, 83 quadrupole couplings lay typically 10% from the measured ones, but small ones can be far off, and in four salts with nearly degenerate d orbitals Fe's Mössbauer splittings were mostly 1.6 to 3 times too large."}, "notes": ["The gradients are for atoms at rest. Vzz is the tensor's principal value of largest size. A coupling is the size of eQVzz/h, for the isotope's tabulated quadrupole moment Q (Stone, IAEA, INDC(NDS)-0833, 2021). A site's number counts its element's sites in the structure's order.", "The gradients are those of the magnetic state, whose order, uneven filling of the orbitals or slight distortion can give a site a gradient or an asymmetry that the structure's symmetry forbids. Where it makes a site's atoms differ, the largest is given. An NQR line leaves out the hyperfine field of that order, which would split it.", "The remaining notes are on the crystal's structure and ground state.", "r²SCAN can give a metal moments that are too large, or that the real one lacks, and can choose the wrong order."], "caution": "Some of these results are doubtful; see the notes after them.", "structure": {"cell": {"a": 6.952, "b": 7, "c": 9.85}, "sites": [["Ga", "2a", 0, 0, 0], ["Cr", "4d", 0, 0.2359, 0.3748], ["V", "4c", 0.2179, 0, 0.6064], ["S", "4c", 0.2389, 0, 0.3721], ["S", "4c", 0.2655, 0, 0.8623], ["S", "4d", 0, 0.2467, 0.6176], ["S", "4d", 0, 0.2729, 0.1295]], "relaxed_in": "r²SCAN", "starting_structure": "a calculated one, made by putting other elements into a structure from the Materials Project or the Crystallography Open Database and relaxing it with the learned potential PET-OMat"}, "values": {"sites": {"Ga": {"Vzz_1e21_V_per_m2": 0.27, "asymmetry": 0.57, "Vzz_axis": "along c", "isotope": "69Ga", "quadrupole_coupling_size_MHz": 1.1, "highest_NQR_line_MHz": 0.579}, "Cr": {"Vzz_1e21_V_per_m2": 1.39, "asymmetry": 0.44, "isotope": "53Cr", "quadrupole_coupling_size_MHz": 5.05, "highest_NQR_line_MHz": 2.6}, "V": {"Vzz_1e21_V_per_m2": 0.97, "asymmetry": 0.36, "isotope": "51V", "quadrupole_coupling_size_MHz": 1.21, "highest_NQR_line_MHz": 0.257}, "S1": {"Vzz_1e21_V_per_m2": -4.16, "asymmetry": 0.29, "isotope": "33S", "quadrupole_coupling_size_MHz": 6.98, "highest_NQR_line_MHz": 3.54}, "S2": {"Vzz_1e21_V_per_m2": 7.38, "asymmetry": 0.13, "isotope": "33S", "quadrupole_coupling_size_MHz": 12.4, "highest_NQR_line_MHz": 6.21}, "S3": {"Vzz_1e21_V_per_m2": 5.0, "asymmetry": 0.88, "isotope": "33S", "quadrupole_coupling_size_MHz": 8.4, "highest_NQR_line_MHz": 4.71}, "S4": {"Vzz_1e21_V_per_m2": 7.23, "asymmetry": 0.27, "isotope": "33S", "quadrupole_coupling_size_MHz": 12.1, "highest_NQR_line_MHz": 6.14}}}, "ground_state": {"method": "r²SCAN", "program": "dft", "energy_above_hull_meV_per_atom": 13, "magnetic_order": "ferromagnetic", "kind_of_order_is_decided_in_this_method": false}, "notes_on_the_results": {"notes": ["By Löwdin's projections, Ga's p orbital along the axis of Vzz holds 0.55 electrons, and the two across it 0.55 each on average. These counts move charge from anions to cations, so they compare only between sites with like neighbours, and to about 0.03 electron. In our tests an imbalance of under 0.2 electron followed the gradient poorly.", "At Cr, V, S1, S2, S3 and S4, a coarser mesh of k-points may change the gradient by up to a quarter, or by 0.04 × 10²¹ V/m² where it is small.", "Where the asymmetry is near 1, Vzz's sign and axis say little.", "The remaining notes are on the crystal's structure and ground state.", "The magnetic order is undecided, since the lowest states are too close to rank with confidence.", "The ground state's bands, in r²SCAN, touch or overlap only slightly, and that functional can close a real gap."]}, "run_times": {"this_property": ["r²SCAN single point with electric field gradients, 2 runs (13 atoms, spin-polarised): 48 s (7×7×7 k-mesh) and 90 s (9×9×9 k-mesh) on 16 vCPUs (AMD EPYC).", "r²SCAN single point (13 atoms, 400 k-points, spin-polarised): 57 s on 16 vCPUs (AMD EPYC).", "Together these used 52 vCPU-minutes."]}}